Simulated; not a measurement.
{"formula": "CaPd2F6", "space_group": "C2/c", "property": "band gap under pressure", "method": {"name": "r²SCAN, from cells of slightly less and more volume with the shape and atoms relaxed, at 0 K", "program": "dft", "known_error": "In our tests of r²SCAN on nine mostly stiff crystals without moments, the gap's dE/d ln V was on average 1.0 eV from the measured one and its dE/dP 7 meV per GPa, though a soft crystal's error per GPa can be many times that."}, "caution": "Some of these results are doubtful; see the notes after them.", "values": {"gap_slope_with_pressure_meV_per_GPa": -44.0, "gap_slope_with_log_volume_eV": 1.42, "least_direct_gap_slope_with_log_volume_eV": 1.3, "hydrostatic_bulk_modulus_GPa": 32.2}, "structure": {"cell": {"a": 12.084, "b": 6.606, "c": 6.889, "beta": 94.35}, "sites": [["Ca", "4e", 0, 0.159, 0.25], ["Pd", "8f", 0.2434, 0.4974, 0.4795], ["F", "8f", 0.0919, 0.4044, 0.4127], ["F", "8f", 0.097, 0.0721, 0.967], ["F", "8f", 0.2476, 0.3513, 0.7327]], "relaxed_in": "r²SCAN", "starting_structure": "a calculated one from the Alexandria database"}, "ground_state": {"method": "r²SCAN", "program": "dft", "energy_above_hull_meV_per_atom": 107, "band_gap_eV": 1.0, "magnetic_order": "none"}, "notes_on_the_results": {"notes": ["With 2% less and more volume (steps of 0.02 in ln V), and the shape and atoms relaxed, the pressure changes by +0.70 and −0.59 GPa, which is a bulk modulus of 32.2 GPa. Each 1% of volume changes a by 0.26%, b by 0.66% and c by 0.10%, and the angles too.", "The r²SCAN gap changes by −30 meV when squeezed and by +27 meV when stretched, so dE/d ln V is 1.42 eV and dE/dP is −44.0 meV per GPa.", "The least direct gap changes by −27 meV when squeezed and by +24 meV when stretched, so its dE/d ln V is 1.30 eV and its dE/dP is −40.2 meV per GPa.", "Its elastic constants didn't settle whether the structure is mechanically stable, and these results are for it with its symmetry kept.", "The remaining notes are on the crystal's structure and ground state.", "In our tests on compounds of Rh, Ir, Pd, Pt or Au with oxygen or a halogen, so narrow a gap in r²SCAN was typically 45 to 65% narrower than HSE06's, which may itself be too wide."]}, "run_times": {"this_property": ["r²SCAN relaxation in a fixed cell, 9 runs (18 atoms, 144 k-points): from 14 s to 40 s (both of those: 5 steps) on 16 vCPUs, summing to 3.8 min.", "r²SCAN single point with band energies, 3 runs (18 atoms, bands at 50 k-points): from 6 s (90 k-points) to 17 s (36 k-points) on 16 vCPUs, summing to 34 s.", "Together these used 69 vCPU-minutes."]}}